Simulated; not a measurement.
{"material": "amorphous Al₀.₅Hf₀.₅O₁.₅N₀.₁₇ on GaP", "family": "amorphous insulators on silicon, germanium and other cubic channels", "design": {"channel": "GaP", "host": "Hf", "guest": "Al", "share": 0.5, "nitrogen": 0.1}, "what": "one cell of amorphous Al₀.₅Hf₀.₅O₁.₅N₀.₁₇", "formula": "Al21Hf21N7O63", "method": "Quenched from the melt with the learned potential PET-MAD, which also gave the vibrations, and relaxed with its cell in r²SCAN (our DFT code). The gap with vibrations is from one snapshot, so its difference from the gap at rest is noisy. A gap is at Γ. It passes over one filled level for every 20 anions, and up to as many empty ones that are spread over fewer than ten atoms. The optical permittivity is from r²SCAN in VASP.", "check_against_measurements": {"summary": "This method failed its check, against internal photoemission from one group on 12 channels and photoemission from seven groups on silicon. Between channels, a change in the insulator's conduction edge over the channel's valence edge was 0.68 eV off (root mean square), where 0.5 was allowed and predicting no change gives 0.70. A change of insulator was 0.69 eV off for electrons, against 0.64, and 0.87 for holes, against 0.92. Without silica, both were about twice as far off as predicting no change. Against internal photoemission, the conduction edges of insulators other than silica lay 0.5 eV too low on silicon, on average, and 0.5 eV too high on germanium. Barriers for holes were 0.7 eV too high on average, and Al₂O₃'s and HfO₂'s on silicon 0.9 to 2.3 eV too high. Nine of the alloy channels weren't compared, SiGe among them. The channel's gap, which the barrier for electrons subtracts, is unchecked, as are the density, the permittivity and the bonds.", "properties": {}}, "caveats": ["By our own rule, a cell is partly crystallised if its cations' strongest Bragg peak is over half a perfect crystal's. Glassy ones have 0.15 to 0.4 of it, and some lie between.", "The hybrid's gaps of these glasses can miss those of real films by about 2 eV either way. Silica's is 9.9 eV against a measured 8.9 (Afanas'ev and Stesmans, 2000)."], "quench_ps": 14.1, "partly_crystallised": false, "density_g_cm3": 6.655, "optical_permittivity_zz": 3.746, "gap_ev": {"r2scan": 3.97, "hse06": 4.859, "dielectric_dependent_pbe0": 5.748, "dielectric_dependent_pbe0_with_vibrations": 5.474}, "cations": {"Al": {"anions_around": 4.333, "median_bond_angstrom": 1.799}, "Hf": {"anions_around": 6.524, "median_bond_angstrom": 2.115}}, "largest_force_left_ev_angstrom": 0.036, "structure_from_learned_potential": {"lattice_angstrom": [[11.068, 0.0, 0.0], [0.0, 11.068, 0.0], [0.0, 0.0, 11.068]], "sites_fractional": [["Hf", 0.8093, 0.5949, 0.4735], ["Al", 0.0141, 0.1007, 0.2], ["O", 0.6594, 0.106, 0.2327], ["Hf", 0.678, 0.9194, 0.6339], ["N", 0.0553, 0.7823, 0.837], ["O", 0.9257, 0.4577, 0.4651], ["Hf", 0.297, 0.4955, 0.6246], ["Hf", 0.8882, 0.264, 0.9895], ["Hf", 0.6368, 0.7583, 0.9097], ["O", 0.3795, 0.1938, 0.6349], ["Al", 0.3685, 0.4213, 0.3228], ["O", 0.994, 0.1407, 0.5956], ["O", 0.5241, 0.4466, 0.2945], ["O", 0.6559, 0.5584, 0.5821], ["O", 0.1219, 0.7818, 0.5887], ["O", 0.4194, 0.0809, 0.8494], ["O", 0.785, 0.6774, 0.8652], ["O", 0.5337, 0.2043, 0.4055], ["O", 0.4168, 0.0079, 0.4578], ["Hf", 0.3093, 0.7733, 0.5898], ["O", 0.7623, 0.7946, 0.5067], ["O", 0.0462, 0.8344, 0.0669], ["O", 0.4546, 0.4192, 0.7022], ["Hf", 0.3546, 0.2629, 0.819], ["O", 0.5702, 0.9852, 0.0241], ["Hf", 0.6425, 0.2894, 0.2378], ["N", 0.0166, 0.4455, 0.233], ["O", 0.0372, 0.1802, 0.0655], ["O", 0.5259, 0.8059, 0.5906], ["Hf", 0.0548, 0.6635, 0.9727], ["O", 0.3869, 0.8224, 0.9329], ["Al", 0.6782, 0.8441, 0.3775], ["Hf", 0.2834, 0.9677, 0.3328], ["Al", 0.0801, 0.4091, 0.8289], ["O", 0.3115, 0.3184, 0.213], ["O", 0.9009, 0.9981, 0.1754], ["Al", 0.5497, 0.6648, 0.5258], ["Hf", 0.9111, 0.3304, 0.3374], ["O", 0.924, 0.6576, 0.1138], ["Al", 0.6148, 0.434, 0.675], ["Al", 0.8391, 0.5302, 0.8516], ["Hf", 0.7256, 0.9614, 0.1348], ["O", 0.2177, 0.9873, 0.9591], ["O", 0.617, 0.3095, 0.5814], ["O", 0.789, 0.8926, 0.9778], ["O", 0.5241, 0.2622, 0.1098], ["Al", 0.3255, 0.0571, 0.58], ["O", 0.9683, 0.293, 0.8158], ["N", 0.5137, 0.6187, 0.883], ["Hf", 0.5987, 0.5996, 0.2153], ["Al", 0.3825, 0.1938, 0.1321], ["O", 0.0143, 0.1787, 0.3391], ["O", 0.2642, 0.5357, 0.2737], ["O", 0.2877, 0.84, 0.1706], ["Al", 0.074, 0.6692, 0.7113], ["Al", 0.532, 0.0524, 0.3364], ["O", 0.6194, 0.7574, 0.0918], ["Al", 0.3517, 0.6642, 0.8838], ["Hf", 0.2437, 0.4336, 0.0788], ["N", 0.0048, 0.5511, 0.8178], ["Al", 0.1471, 0.1317, 0.9493], ["O", 0.706, 0.4459, 0.805], ["O", 0.754, 0.158, 0.9518], ["O", 0.3564, 0.3803, 0.4737], ["N", 0.8585, 0.9169, 0.687], ["O", 0.9363, 0.6907, 0.3799], ["O", 0.1573, 0.5335, 0.52], ["O", 0.3129, 0.9354, 0.6875], ["Hf", 0.962, 0.8122, 0.2335], ["O", 0.7724, 0.5163, 0.2799], ["Hf", 0.9449, 0.8274, 0.5525], ["Al", 0.3322, 0.9499, 0.8496], ["N", 0.3995, 0.0499, 0.215], ["O", 0.7622, 0.251, 0.404], ["O", 0.6646, 0.0034, 0.4563], ["O", 0.3717, 0.4172, 0.9524], ["O", 0.4364, 0.6824, 0.2008], ["Al", 0.6729, 0.1709, 0.5125], ["O", 0.185, 0.1661, 0.7947], ["Al", 0.288, 0.7004, 0.2644], ["Al", 0.0412, 0.0781, 0.4635], ["O", 0.4016, 0.617, 0.5261], ["Al", 0.881, 0.5072, 0.1507], ["N", 0.2684, 0.6526, 0.7328], ["Al", 0.0301, 0.1616, 0.7426], ["O", 0.234, 0.6162, 0.0013], ["O", 0.8203, 0.2942, 0.1701], ["O", 0.5657, 0.8991, 0.2744], ["O", 0.7807, 0.8287, 0.2562], ["Hf", 0.6046, 0.0944, 0.8626], ["O", 0.6371, 0.4815, 0.0845], ["O", 0.1053, 0.3956, 0.9853], ["Hf", 0.5543, 0.4455, 0.9327], ["O", 0.2805, 0.2155, 0.0044], ["O", 0.9877, 0.9351, 0.4084], ["O", 0.2165, 0.3864, 0.7503], ["O", 0.305, 0.7959, 0.3999], ["Hf", 0.4644, 0.8673, 0.1198], ["O", 0.9991, 0.0668, 0.8696], ["O", 0.5395, 0.268, 0.8573], ["Al", 0.1766, 0.9124, 0.0879], ["O", 0.6109, 0.9074, 0.8024], ["O", 0.1987, 0.0558, 0.4777], ["Al", 0.465, 0.2845, 0.5344], ["O", 0.1402, 0.0072, 0.2131], ["O", 0.124, 0.7153, 0.2688], ["O", 0.8607, 0.4486, 0.9958], ["Hf", 0.9228, 0.9028, 0.8561], ["O", 0.6566, 0.0989, 0.67], ["O", 0.923, 0.6538, 0.6117], ["Hf", 0.0773, 0.5619, 0.3619], ["O", 0.6239, 0.6825, 0.3833]]}, "structure_after_r2scan": {"lattice_angstrom": [[11.195, 0.094, 0.033], [0.094, 11.223, -0.092], [0.033, -0.092, 10.767]], "sites_fractional": [["Hf", 0.8011, 0.6013, 0.4611], ["Al", 0.0154, 0.1002, 0.1959], ["O", 0.6604, 0.108, 0.2313], ["Hf", 0.6783, 0.9216, 0.6316], ["N", 0.0449, 0.7637, 0.8163], ["O", 0.9168, 0.4631, 0.467], ["Hf", 0.3048, 0.5017, 0.64], ["Hf", 0.8816, 0.2612, 0.9937], ["Hf", 0.6423, 0.7594, 0.91], ["O", 0.3783, 0.1955, 0.6379], ["Al", 0.3716, 0.4281, 0.3304], ["O", 0.9839, 0.1404, 0.595], ["O", 0.5244, 0.4495, 0.3007], ["O", 0.6504, 0.5591, 0.5727], ["O", 0.1203, 0.7738, 0.5783], ["O", 0.4201, 0.0795, 0.8537], ["O", 0.7777, 0.666, 0.858], ["O", 0.5309, 0.2071, 0.3992], ["O", 0.4144, 0.0162, 0.4579], ["Hf", 0.3003, 0.7734, 0.594], ["O", 0.7654, 0.7991, 0.5012], ["O", 0.052, 0.8298, 0.0547], ["O", 0.4613, 0.4358, 0.717], ["Hf", 0.3525, 0.2594, 0.8285], ["O", 0.5754, 0.9779, 0.0238], ["Hf", 0.6364, 0.2907, 0.2341], ["N", 0.02, 0.4487, 0.2417], ["O", 0.0373, 0.1868, 0.0642], ["O", 0.5339, 0.8072, 0.5821], ["Hf", 0.063, 0.6536, 0.9582], ["O", 0.3944, 0.8265, 0.9356], ["Al", 0.6767, 0.8443, 0.3739], ["Hf", 0.2835, 0.9701, 0.3327], ["Al", 0.0809, 0.4033, 0.8298], ["O", 0.313, 0.3252, 0.219], ["O", 0.9066, 0.9998, 0.1622], ["Al", 0.543, 0.6656, 0.5169], ["Hf", 0.9103, 0.3292, 0.3419], ["O", 0.9347, 0.6554, 0.1025], ["Al", 0.6153, 0.4379, 0.6683], ["Al", 0.8375, 0.5225, 0.8486], ["Hf", 0.7307, 0.9675, 0.1322], ["O", 0.2193, 0.9848, 0.9561], ["O", 0.6069, 0.3072, 0.5838], ["O", 0.7909, 0.8809, 0.9748], ["O", 0.5184, 0.2518, 0.1106], ["Al", 0.3219, 0.0603, 0.5843], ["O", 0.9756, 0.2854, 0.8254], ["N", 0.5196, 0.6183, 0.9042], ["Hf", 0.5976, 0.5968, 0.2036], ["Al", 0.3763, 0.1955, 0.1361], ["O", 0.0129, 0.1778, 0.3393], ["O", 0.2649, 0.541, 0.2847], ["O", 0.2901, 0.8412, 0.1704], ["Al", 0.056, 0.643, 0.6832], ["Al", 0.531, 0.0547, 0.3346], ["O", 0.6245, 0.7542, 0.0974], ["Al", 0.3625, 0.6696, 0.8949], ["Hf", 0.2448, 0.4478, 0.0891], ["N", 0.9984, 0.5375, 0.8038], ["Al", 0.1466, 0.1271, 0.9478], ["O", 0.7068, 0.4395, 0.8008], ["O", 0.7529, 0.1503, 0.9589], ["O", 0.3542, 0.3835, 0.4828], ["N", 0.8564, 0.9185, 0.6908], ["O", 0.936, 0.6906, 0.371], ["O", 0.1426, 0.5442, 0.5545], ["O", 0.3113, 0.9361, 0.6875], ["Hf", 0.9648, 0.8107, 0.227], ["O", 0.7748, 0.5302, 0.2695], ["Hf", 0.9439, 0.8286, 0.5538], ["Al", 0.3388, 0.9501, 0.8508], ["N", 0.3982, 0.0496, 0.212], ["O", 0.7613, 0.2558, 0.409], ["O", 0.6627, 0.0096, 0.4557], ["O", 0.3729, 0.4137, 0.9642], ["O", 0.4358, 0.6808, 0.2001], ["Al", 0.6729, 0.1722, 0.5144], ["O", 0.1846, 0.1631, 0.7897], ["Al", 0.2882, 0.7038, 0.2646], ["Al", 0.0388, 0.0759, 0.4626], ["O", 0.3961, 0.6187, 0.5196], ["Al", 0.8919, 0.512, 0.1495], ["N", 0.2883, 0.6586, 0.7414], ["Al", 0.0302, 0.1553, 0.7432], ["O", 0.2438, 0.625, 0.0092], ["O", 0.8214, 0.293, 0.1752], ["O", 0.5654, 0.9023, 0.2764], ["O", 0.7862, 0.8394, 0.2552], ["Hf", 0.6028, 0.0938, 0.8641], ["O", 0.6326, 0.4553, 0.0899], ["O", 0.1073, 0.4276, 0.9895], ["Hf", 0.5513, 0.4421, 0.9283], ["O", 0.2741, 0.213, 0.0058], ["O", 0.9882, 0.9347, 0.4069], ["O", 0.2229, 0.3857, 0.7584], ["O", 0.3072, 0.8022, 0.4], ["Hf", 0.4672, 0.8675, 0.1214], ["O", 0.0062, 0.0579, 0.8692], ["O", 0.5354, 0.2639, 0.8553], ["Al", 0.1787, 0.907, 0.084], ["O", 0.6089, 0.907, 0.8007], ["O", 0.1948, 0.0567, 0.482], ["Al", 0.4603, 0.28, 0.5321], ["O", 0.1398, 0.006, 0.2097], ["O", 0.1255, 0.7147, 0.2694], ["O", 0.8599, 0.4448, 0.9968], ["Hf", 0.9299, 0.8966, 0.859], ["O", 0.6581, 0.1007, 0.6741], ["O", 0.9137, 0.657, 0.6022], ["Hf", 0.0764, 0.5664, 0.3727], ["O", 0.6256, 0.6848, 0.3748]]}, "run_times": ["r²SCAN and HSE06 on the channel's crystal in our DFT code (8 atoms): 15 s on 16 vCPUs (AMD EPYC).", "melt, quench and vibrations of the glass with PET-MAD, 6 runs (112 atoms): 1,191 to 1,265 s each on 4 vCPUs (Intel Xeon).", "r²SCAN relaxation of the glass in our DFT code, 6 runs (112 atoms): 150 to 450 s each on 16 vCPUs (AMD EPYC).", "levels of the glass in our DFT code, once with HSE06 and twice with dielectric-dependent PBE0, 6 runs (112 atoms): 351 to 1,227 s each on 16 vCPUs (AMD EPYC, Intel Xeon).", "melt and quench of the insulator on the channel with PET-MAD, 10 runs (227 atoms): 668 to 1,456 s each on 16 vCPUs (AMD EPYC, Intel Xeon).", "r²SCAN relaxation of the stack in our DFT code, 10 runs (227 atoms): 194 to 784 s each on 16 vCPUs (AMD EPYC, Intel Xeon)."]}